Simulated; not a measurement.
{"formula": "Zr3Rh2IrZn3", "space_group": "P-62m", "property": "optical response and colour of a metal", "method": {"name": "r²SCAN", "program": "dft", "known_error": "In our tests on 21 metals, its reflectance near 633 nm missed the measured one by 4 percentage points in the median, but by 19 to 28 in copper, TiN and AuAl₂, and in an earlier test by 38 in VN."}, "notes": ["The spectrum is that of independent particles, without local fields or spin–orbit coupling. The free electrons' damping isn't calculated, but taken as 0.1 eV. The transitions between bands are smeared by 0.1 eV, and their lifetimes, which would smooth peaks and dips, are left out.", "A reflectance is a flat surface's at normal incidence, and the colour is that of its mirror reflection in daylight. They and ε are means over polarisations. The film is free-standing and has that mean ε, and the sunlight is AM1.5G. The sphere is far smaller than the wavelength, and a value for a range is a mean over photon energy. The dip is the lowest clear local minimum from 390 to 750 nm, and its place is only rough.", "The lowest plasmon is taken as the first energy at which ε₁ rises through zero with an ε₂ under 2, or under 5 if that zero is sharp. The strongest peak of energy loss can lie far higher. Over 8 eV ε₁ often grazes zero, so the plasmon can be many eV wide, and another zero could have counted. Its energy hasn't been tested against measurement."], "structure": {"cell": {"a": 7.1, "c": 3.474}, "sites": [["Zr", "3f", 0.3974, 0, 0], ["Rh", "2d", "1/3", "2/3", 0.5], ["Ir", "1a", 0, 0, 0], ["Zn", "3g", 0.7336, 0, 0.5]], "relaxed_in": "r²SCAN", "starting_structure": "a calculated one from the Open Quantum Materials Database"}, "values": {"unscreened_plasma_energy_of_free_electrons_eV": 3.36, "least_unscreened_plasma_energy_over_polarisations_eV": 2.78, "polarisation_of_plasmon_and_onset": "along c", "lowest_plasmon_eV": 14.87, "interband_onset_eV": null, "reflectance_percent": {"450 nm": 55, "550 nm": 50, "633 nm": 46, "650 nm": 47}, "permittivity_at_633_nm": {"ε1": 3.5, "ε2": 16}, "dip_in_reflectance": {"wavelength_nm": 630, "reflectance_percent": 46}, "interband_ε2": {"0.5 eV": 111, "0.75 eV": 49, "1 eV": 39, "1.25 eV": 22, "1.5 eV": 27, "2 eV": 16, "3 eV": 18, "5 eV": 8.6}, "colour_CIELAB": {"L*": 76, "a*": -1, "b*": -5, "C*": 5}, "sunlight_absorbed_by_an_opaque_piece_percent": 41, "daylight_through_a_10_nm_film_percent": 24, "width_of_hyperbolic_range_eV": 0.0, "absorption_of_a_small_sphere_in_water_um2_per_um3": {"400 to 700 nm": 13, "700 to 1350 nm": 5.6}, "mean_interband_ε2_from_800_to_2500_nm": 42}, "ground_state": {"method": "r²SCAN", "program": "dft", "energy_above_hull_meV_per_atom": 97, "magnetic_order": "none"}, "notes_on_the_results": {"notes": ["The free electrons' plasma energy is 3.36 eV (2.8 across c and 4.3 along c). The plasmon is given for light polarised along c, where the crystal conducts best. That polarisation's ε₁ first rises through zero at 1.89 eV, but with an ε₂ of 18 that is too damped to count as a plasmon. The lowest zero that is sharp, or has little loss, is the plasmon at 14.87 eV.", "Up to 8 eV, the mean ε₂ of the transitions between bands has a local peak of 22 at 2.6 eV. For light polarised along c, the ε₂ of the transitions between bands is already over 1 at 0.3 eV, the lowest energy that is looked at, so no onset is given. A clear window, in which it stays under 1 just above the plasmon, is looked for only where the plasmon lies under 5 eV.", "At 633 nm, depending on the polarisation, it reflects 43% across c and 52% along c, a contrast of 9 points.", "Between 0.5 and 5 eV, a small sphere of it in water absorbs with its most prominent peak at 1.84 eV, where its cross-section for each volume is 12 μm² per μm³ and ε is 0.13 + 14i for the polarisation that absorbs most. By 5 eV that cross-section has risen further, to 62. The sphere's plasmon needs ε₁ near −3.5 and a small ε₂.", "From 2.07 eV to 2.25 eV, ε₁ is negative for one polarisation and positive for another, and that is the widest of several such stretches. But to count as hyperbolic it has to be larger in size than ε₂ in both, and no such range is 0.05 eV wide. Within that stretch it comes nearest at 2.16 eV, where ε is 8.3 + 18i across c and −0.92 + 18i along c."]}, "run_times": {"this_property": ["r²SCAN single point with independent-particle optics (9 atoms, 468 k-points, 140 bands, k·p interpolation between the k-points): 2.6 min on 4 vCPUs (Intel Xeon)."]}}